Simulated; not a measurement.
{"formula": "Ag2Au5Zn2In", "space_group": "P4/mbm", "property": "relaxed structure and formation energy", "method": {"name": "r²SCAN", "program": "dft", "known_error": "On alloys and other crystals with few anions or none in our tests, it missed measured formation enthalpies by 0.05 eV per atom and volumes by 1.5% on average. Its competing phases and elements may have used any of our builds. Put on one zero, their energies agreed within 0.13 meV per atom in nine of ten, but about one magnetic run in fifty ended in another state."}, "notes": ["A learned potential took the relaxation's first steps, and DFT finished it. No distortion of lower symmetry was looked for, except any that an order of spins or orbitals brings, so the crystal may be unstable against one.", "The values with spin–orbit coupling rest on a further run, with no atom moved. All the others leave it out.", "The hull is built from a list of measured and predicted phases of these elements, in the same method. Most of those were relaxed by a learned potential and then loosely by DFT, which in a few left the potential's cell as it was.", "In our tests the cohesive energies of 22 transition metals missed by 0.4 eV per atom on average, and a compound carries its elements' errors in proportion.", "The states at the Fermi level are averaged over about 0.1 eV.", "A label such as Au1 counts that element's sites, in the structure's order.", "The formation energy is relative to fcc Ag, fcc Au, hcp Zn and tetragonal In.", "Our list of phases has no other structure of this formula, so none was compared."], "values": {"formation_energy_eV_per_atom": -0.117, "energy_above_hull_meV_per_atom": 68, "cohesive_energy_eV_per_atom": 2.94, "band_gap_eV": 0.0, "states_at_fermi_level_per_eV_per_atom": 0.28, "unenhanced_sommerfeld_coefficient_mJ_per_K2_per_mol_of_atoms": 0.66, "density_g_per_cm3": 13.43, "volume_Å3_per_atom": 17.88, "magnetic_order": "none", "formation_energy_with_spin_orbit_eV_per_atom": -0.12, "band_gap_with_spin_orbit_eV": 0.0, "states_at_fermi_level_with_spin_orbit_per_eV_per_atom": 0.29, "dimensions_of_bonding": 3, "is_polar": false, "nearest_neighbours_Å": {"Au–Zn": 2.61, "Ag–Zn": 2.79, "Au–In": 2.85}, "neighbours": {"Ag": "3 Zn (1 at 2.79 and 2 at 2.80 Å), 10 Au (2 at 2.98, 4 at 2.99 and 4 at 3.48 Å) and 2 In at 3.54 Å", "Au1": "4 Zn at 2.61 Å, 4 Ag at 2.98 Å and 4 Au at 3.08 Å", "Au2": "2 Zn at 2.65 Å, 4 Au (1 at 2.82, 2 at 2.88 and 1 at 3.08 Å), 2 In at 2.85 Å and 4 Ag (2 at 2.99 and 2 at 3.48 Å)", "Zn": "6 Au (2 at 2.61 and 4 at 2.65 Å) and 3 Ag (1 at 2.79 and 2 at 2.80 Å)", "In": "8 Au at 2.85 Å and 4 Ag at 3.54 Å"}, "shortest_distances_of_other_pairs_Å": {"Zn–Zn": 3.39, "Zn–In": 3.74, "Ag–Ag": 3.98, "In–In": 3.98}, "lowest_mixture_of_other_formulas": [{"formula": "AgAu2Zn", "space_group": "P4/mmm", "share_of_atoms": 0.8, "formation_energy_eV_per_atom": -0.162, "structure_is_by_analogy": true}, {"formula": "AuIn", "space_group": "Cmcm", "share_of_atoms": 0.2, "formation_energy_eV_per_atom": -0.28, "structure_is_from": "our own calculations"}], "energy_above_that_mixture_meV_per_atom": 68}, "structure": {"cell": {"a": 9.481, "c": 3.978}, "sites": [["Ag", "4g", 0.1659, 0.6659, 0], ["Au", "2c", 0, 0.5, 0.5], ["Au", "8j", 0.0994, 0.1906, 0.5], ["Zn", "4g", 0.3737, 0.8737, 0], ["In", "2a", 0, 0, 0]], "relaxed_in": "r²SCAN", "before_relaxation": {"source": "a calculated one from the Alexandria database", "space_group": "P4/mbm", "cell": {"a": 9.509, "c": 4.081}, "sites": [["Ag", "4g", 0.1684, 0.6684, 0], ["Au", "2c", 0, 0.5, 0.5], ["Au", "8j", 0.0931, 0.1942, 0.5], ["Zn", "4g", 0.3747, 0.8747, 0], ["In", "2a", 0, 0, 0]]}}, "notes_on_the_results": {"notes": ["No lower state came from starting with parallel spins."]}, "run_times": {"relaxation_and_ground_state": ["The learned potential PET-MAD, first guess at the structure, which DFT may not use (20 atoms): 22 s on 4 vCPUs (AMD EPYC).", "r²SCAN single point, 4 runs (20 atoms): from 31 s (90 k-points, light settings) to 57 s (90 k-points, spin-polarised, light settings) on 4 vCPUs (Intel Xeon), summing to 2.7 min.", "r²SCAN single point (20 atoms, 252 k-points): 20 s on 16 vCPUs (Intel Xeon).", "r²SCAN relaxation (20 atoms, 108 k-points, 10 steps): 49 s on 16 vCPUs (Intel Xeon).", "r²SCAN single point with band energies (20 atoms, 126 k-points, bands at 90 k-points): 28 s on 16 vCPUs (Intel Xeon).", "r²SCAN single point with density of states (20 atoms, 72 k-points, 576-point k-mesh for the density of states): 32 s on 16 vCPUs (Intel Xeon).", "r²SCAN+SOC single point with density of states (20 atoms, 72 k-points, 576-point k-mesh for the density of states): 2.4 min on 16 vCPUs (Intel Xeon).", "Together these used 84 vCPU-minutes."]}}